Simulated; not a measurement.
{"formula": "Cs2MgHF3", "space_group": "Immm", "property": "Bader charges", "method": {"name": "r²SCAN, with Bader's analysis of the density", "program": "our DFT code", "known_error": "In our tests on over 100 crystals, our DFT code's and VASP's mean charges of an element differed by 0.01 e in the median, and by about 0.3 e at most, in perchlorates, where our DFT code's match a calculation with all the electrons."}, "notes": ["A Bader charge is not an oxidation state: in a salt it's usually smaller, and in an alloy it also counts how the atoms share the space.", "Our own script averages the atoms' charges, and gives any maximum of the density on a bond between two like atoms of a non-metal or metalloid to those atoms.", "The remaining notes are on the crystal's structure and ground state.", "The gap in r²SCAN is typically 20 to 30% too narrow, by our tests."], "structure": {"cell": {"a": 4.17, "b": 4.248, "c": 14.714}, "sites": [["Cs", "4i", 0, 0, 0.3498], ["Mg", "2a", 0, 0, 0], ["H", "2d", 0.5, 0, 0.5], ["F", "2b", 0, 0.5, 0.5], ["F", "4i", 0, 0, 0.134]], "relaxed_in": "r²SCAN", "starting_structure": "a calculated one from the Alexandria database"}, "values": {"mean_charges_e": {"Cs": 0.87, "Mg": 1.76, "H": -0.78, "F": -0.91}, "mean_basin_volumes_Å3": {"Cs": 33.2, "Mg": 5.2, "H": 12.8, "F": 15.3}}, "ground_state": {"method": "r²SCAN", "program": "our DFT code", "energy_above_hull_meV_per_atom": 23, "magnetic_order": "none"}, "run_times": {"this_property": ["Our DFT code, r²SCAN single point with Bader charges (7 atoms, 320 k-points): 14 s on 4 vCPUs (Intel Xeon)."]}}